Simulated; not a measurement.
{"formula": "Cu2TaSe4", "space_group": "P-42m", "property": "one free layer's structure and bands, and the energy to peel it off the crystal", "method": {"name": "r²SCAN+rVV10", "program": "dft", "known_error": "Layers with moments or a Hubbard U are all but untested against measurement, and in our tests of r²SCAN+rVV10 on others its exfoliation energies lay within the wide scatter of measurements for three crystals and 35% under the one measurement for a fourth, and of gapless layers only graphene has been compared, whose work function it put 0.3 eV too low."}, "notes": ["The layer's values leave out spin–orbit coupling.", "The free layer keeps the order of spins that it has within the crystal, and no other was tried.", "r²SCAN can give a metal moments that the real one lacks, so the layer's may be false, and so may the bands that it has with them.", "The shortest contact between the crystal's layers is Se–Se.", "The layer was relaxed with about 14 Å of vacuum between its images, keeping its symmetry, and wasn't tested for distortions or unstable vibrations. Its cell is converged to about 0.3% by its stress, with any steps made between relaxations in fixed cells.", "The space group and the ground state are the bulk crystal's, as are the sizes of the errors in the later notes, though their warnings about the method hold for the layer too."], "caution": "The crystal's structure or ground state is in some doubt; see the notes after the results.", "structure": {"free_layer": {"layer_group_in_its_standard_setting": "p-42m", "cell": {"a": 5.688, "b": 5.688, "gamma": 90.0}, "columns": ["element", "x", "y", "height_Å", "moment_within_its_sphere_μB"], "atoms": [["Cu", 0.0, 0.5, 0.0, 0.16], ["Cu", 0.5, 0.0, 0.0, 0.16], ["Ta", 0.0, 0.0, 0.0, -0.04], ["Se", 0.2502, 0.7498, -1.336, 0.11], ["Se", 0.7498, 0.2502, -1.336, 0.11], ["Se", 0.2502, 0.2502, 1.336, 0.11], ["Se", 0.7498, 0.7498, 1.336, 0.11]], "relaxed_in": "r²SCAN+rVV10"}, "bulk_crystal": {"cell": {"a": 5.703, "c": 5.178}, "sites": [["Cu", "2e", 0.5, 0, 0], ["Ta", "1a", 0, 0, 0], ["Se", "4n", 0.2513, 0.2513, 0.2553]], "relaxed_in": "r²SCAN+rVV10", "starting_structure": "a calculated one from the Alexandria database"}}, "values": {"exfoliation_energy_meV_per_Å2": 19.0, "exfoliation_energy_meV_per_atom": 88, "layer_band_gap_eV": 0.0, "layer_states_at_fermi_level_per_eV_per_atom": 0.47, "layer_gap_of_one_spin_eV": 2.49, "layer_work_function_eV": 5.75, "layer_magnetic_order": "ferromagnetic", "layer_net_moment_μB_per_formula_unit": 1.0, "layer_thickness_between_outermost_nuclei_Å": 2.67, "layer_strain_when_freed_percent": -0.3, "layer_spacing_in_the_crystal_Å": 5.18, "shortest_contact_between_layers_Å": 3.8}, "ground_state": {"method": "r²SCAN+rVV10", "program": "dft", "energy_above_hull_meV_per_atom": 89, "magnetic_order": "ferromagnetic", "kind_of_order_is_decided_in_this_method": false}, "notes_on_the_results": {"notes": ["The layer is a half-metal, whose Fermi level lies in the gap of one spin.", "The remaining notes are on the crystal's structure and ground state.", "The magnetic order is undecided, since the lowest states are too close to rank with confidence. DFT often gives a metal weak moments that the real one lacks, so this one's may not be real."]}, "run_times": {"this_property": ["r²SCAN+rVV10 single point, 4 runs (7 atoms, 1,300 k-points, spin-polarised): 28 to 95 s each on 16 vCPUs (Intel Xeon), summing to 4.0 min.", "r²SCAN+rVV10 single point, 2 runs (7 atoms, 100 k-points, spin-polarised, cell with vacuum): 49 s each on 4 vCPUs (Intel Xeon).", "r²SCAN+rVV10 relaxation in a fixed cell, 3 runs (7 atoms, 100 k-points, spin-polarised, cell with vacuum, 4 steps): 11 to 20 s each on 16 vCPUs, summing to 42 s.", "r²SCAN+rVV10 single point with band energies, 2 runs (7 atoms, 100 k-points, spin-polarised, cell with vacuum): 20 s (bands at 23 k-points) and 36 s (bands at 63 k-points) on 16 vCPUs (Intel Xeon).", "Together these used 97 vCPU-minutes."]}}